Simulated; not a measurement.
{"formula": "CaIr3Si7", "space_group": "R-3c", "property": "surface energy and work function", "of": {"face": "(1 1 -2 3)", "terminations": ["Si, with Ca at 0.29 Å beneath it as cut", "Si, with 2 Si at 0.23 Å beneath it as cut"]}, "method": {"name": "r²SCAN on a slab", "program": "dft", "known_error": "In our r²SCAN tests, work functions were 0.2 eV too low on average and up to 0.7 (37 faces of 16 crystals), and five elements' mean surface energies within 21% of measurement; compounds' are untested."}, "notes": ["The surface stress is rough: in our test on one face of a metal, it went from 0.8 to 1.9 N/m with the mesh and the thickness.", "The cut parts a slightly buckled plane of atoms, and a face that ends in the whole plane can have very different values.", "The cut breaks 12.9 Ir–Si (2.44 to 2.52 Å), 11.9 Ca–Si (3.12 to 3.19 Å), 4.9 Ca–Ir (3.07 Å) and 4.0 Si–Si (2.57 Å) bonds per nm², for the two new faces together.", "The slab's two sides differ, so its energy and stress are their means, and any pair of numbers is in the order of the terminations.", "The slab is bare and stoichiometric. A learned potential (PET-OMat) chose its cut and starting positions, from which r²SCAN relaxed it, with its middle held. A reconstruction may have been missed, and no other thickness was tried.", "The values leave out spin–orbit coupling."], "caution": "Some of these results are doubtful; see the notes after them.", "structure": {"cell": {"a": 7.601, "c": 20.002}, "sites": [["Ca", "6b", 0, 0, 0], ["Ir", "18e", 0.3206, 0, 0.25], ["Si", "6a", 0, 0, 0.25], ["Si", "36f", 0.0129, 0.2016, 0.1372]], "relaxed_in": "r²SCAN", "starting_structure": "a calculated one from the Materials Project", "slab": {"atoms": 88, "thickness_A": 13.2, "surface_cell": {"a": 7.98, "b": 13.16, "gamma": 74.0}}}, "values": {"mean_surface_energy_J_per_m2": 1.51, "work_function_eV": [3.91, 4.72], "mean_tensile_surface_stress_averaged_over_directions_N_per_m": 1.9, "outer_atoms_move_out_from_slab_middle_A": [{"Si": -0.17}, {"Si": -0.58}]}, "ground_state": {"method": "r²SCAN", "program": "dft", "energy_above_hull_meV_per_atom": 0, "magnetic_order": "none"}, "notes_on_the_results": {"notes": ["Relaxing forms new Si–Si bonds of 2.38 Å in place of severed ones.", "It moves Si atoms by up to 1.7 Å, so the values are of a face that has rearranged, and may no longer end as it was cut.", "Another cut of this face gives 1.43 J/m², as the mean of its two sides."]}, "run_times": {"this_property": ["The learned potential PET-OMat, first guess at the structure, which DFT may not use (22 atoms): 16 s on 4 vCPUs (AMD EPYC).", "The learned potential PET-OMat, screening and relaxations of candidate slabs, 3 runs (at most 112 atoms): from 2.3 min (1 face) to 6.6 min (14 faces) on 16 vCPUs (AMD EPYC), summing to 12 min.", "r²SCAN relaxation in a fixed cell, 7 runs (cell with vacuum): from 27 s (44 atoms, 25 k-points, 5 steps) to 4.4 min (88 atoms, 15 k-points, 7 steps) on 16 vCPUs (AMD EPYC), summing to 17 min.", "r²SCAN single point, 12 runs: from 28 s (22 atoms, 640 k-points) to 5.4 min (88 atoms, 35 k-points, cell with vacuum) on 16 vCPUs (AMD EPYC), summing to 30 min.", "Together these used 16 vCPU-hours.", "These runs were for 7 cuts of its faces together."]}}